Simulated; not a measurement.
{"material": "amorphous Si₂₅Se₇₅", "nominal_atomic_percent": {"Se": 75.0, "Si": 25.0}, "how_its_cells_were_made": "A learned potential (a NEP) cooled 6 melts of about 100 atoms (starting temperature 1200 K) at 0.7 K/ps, under 0.3 GPa, and another, PET-MAD, annealed them. VASP, in r²SCAN+rVV10 without spin, then relaxed each glass's atoms and volume at 0 K. The melts were cooled under a load, which was chosen to bring six trial glasses near their measured densities. So fast a quench leaves more disorder than a real glass has, and the composition may really crystallise or unmix.", "cell": "Number 4 of 6. One cell's values scatter about the glass's.", "atoms_in_the_cell": {"Se": 75, "Si": 25}, "structure": {"method": "A learned potential's quench, last relaxed in r²SCAN+rVV10 by our DFT code.", "cubic_cell_side_angstrom": 14.615, "positions_angstrom": {"Se": [[13.78, 2.42, 14.45], [2.64, 2.45, 5.83], [4.58, 3.35, 1.95], [14.18, 8.37, 3.58], [11.44, 5.74, 1.09], [13.86, 4.83, 11.82], [2.09, 0.84, 1.93], [3.1, 11.0, 7.96], [12.57, 6.42, 6.38], [12.43, 14.24, 8.59], [3.53, 9.4, 12.15], [4.15, 1.39, 13.37], [6.84, 7.54, 11.8], [0.62, 2.23, 4.78], [8.92, 13.14, 8.42], [13.51, 12.09, 2.95], [5.07, 4.24, 11.54], [2.89, 6.32, 3.56], [14.36, 0.21, 5.76], [6.74, 7.77, 5.36], [2.37, 6.39, 10.37], [5.28, 6.29, 8.34], [9.95, 13.26, 1.71], [8.34, 10.58, 11.69], [9.0, 7.25, 8.36], [5.74, 14.36, 1.86], [2.34, 2.93, 13.31], [3.56, 6.4, 14.5], [13.37, 10.24, 6.39], [10.32, 13.71, 11.81], [12.12, 5.08, 3.17], [10.96, 6.54, 4.7], [4.29, 12.87, 11.26], [6.4, 13.74, 11.97], [4.3, 12.83, 0.71], [0.1, 4.08, 8.48], [1.12, 13.88, 13.46], [8.11, 4.46, 9.87], [8.37, 4.96, 13.61], [4.56, 9.33, 1.94], [2.09, 13.11, 8.41], [10.68, 10.21, 3.67], [7.77, 4.33, 6.35], [5.73, 4.11, 5.18], [11.34, 3.03, 9.97], [2.35, 9.7, 1.2], [2.97, 8.22, 5.07], [10.89, 13.42, 5.37], [7.14, 11.93, 13.21], [6.5, 6.41, 2.07], [14.49, 1.13, 10.87], [11.48, 10.9, 9.99], [10.13, 2.05, 0.19], [11.42, 2.45, 6.31], [0.43, 8.02, 13.16], [11.94, 1.03, 13.74], [6.64, 10.23, 8.27], [9.82, 8.95, 6.87], [12.37, 1.27, 2.93], [10.63, 7.6, 12.13], [8.87, 0.87, 8.74], [0.5, 9.53, 9.74], [8.5, 1.54, 3.5], [3.51, 1.65, 9.61], [1.5, 7.43, 6.68], [7.63, 11.28, 4.8], [11.61, 10.92, 13.84], [12.5, 7.89, 0.78], [13.64, 7.7, 9.34], [8.8, 8.54, 0.38], [4.12, 0.77, 4.97], [8.51, 3.77, 2.63], [5.26, 11.43, 5.01], [5.65, 13.85, 7.82], [5.21, 2.52, 8.18]], "Si": [[14.07, 8.12, 5.83], [7.7, 9.58, 6.34], [12.21, 0.65, 5.12], [2.53, 8.37, 13.97], [13.6, 3.17, 10.28], [5.19, 11.67, 7.27], [12.96, 10.21, 4.13], [10.8, 13.04, 9.66], [7.08, 5.27, 11.77], [7.23, 6.42, 7.13], [10.25, 0.86, 2.16], [1.7, 8.38, 11.29], [6.34, 4.33, 3.0], [8.62, 7.21, 13.16], [3.98, 14.03, 9.33], [2.95, 14.54, 0.03], [5.87, 4.34, 9.4], [4.31, 7.06, 1.95], [0.62, 1.46, 13.0], [4.17, 1.22, 2.75], [11.07, 1.44, 8.33], [10.43, 11.44, 11.96], [11.28, 12.4, 3.35], [0.23, 5.79, 9.99], [10.89, 8.77, 14.08]]}}, "density": {"method": "The volume that VASP's r²SCAN+rVV10 gave after the learned potential's quench.", "known_error": "It was about 4% under the measured density in 32 chalcogenide glasses and films.", "g_per_cm3": 3.52}, "thermal_conductivity": {"method": "Calculated by the harmonic theory of Allen and Feldman, in r²SCAN+rVV10 without spin, by our plane-wave PAW DFT code. That relaxed the cell's atoms again at its volume, to 0.003 eV/Å, and found its force constants by perturbation theory, at 300 eV and Γ. They were interpolated to 4×4×4 wavevectors, with the long-ranged forces of the Born charges. A mode's diffusivity sums its couplings to the others by the heat flux, and we gave that sum's delta function a Gaussian's standard deviation of 0.45 meV, which is four spacings of the lower half of the modes. The modes have Bose–Einstein statistics, and the structure is frozen at every temperature. Anharmonicity, the long free paths of sound waves, any electrons' heat and a film's interfaces are left out.", "known_error": "It usually reads low, and it failed its check on changes. For about 35 chalcogenide glasses and films at room temperature, it gave a median of about 0.75 of the measured value, and 0.6 to 1.15 for eight in ten. Most bulk selenides read about 0.7, as did Ge₂Sb₂Te₅, the best-measured film, while one laboratory's films and two Te-rich glasses mostly read high. It followed the changes among bulk Ge–Ga–Se glasses, but among like tellurides it did worse than assuming none. Other temperatures are unchecked, and many such glasses soften or crystallise below 600 K.", "at_300_k_w_per_m_k": 0.126, "along_x_y_and_z_at_300_k_w_per_m_k": [0.112, 0.129, 0.137], "by_temperature_w_per_m_k": {"100 K": 0.105, "150 K": 0.114, "200 K": 0.12, "250 K": 0.124, "300 K": 0.126, "400 K": 0.129, "500 K": 0.13, "600 K": 0.131}}, "dielectric_response": {"method": "Perturbation theory in r²SCAN+rVV10 by our DFT code, on one shifted k-point, with the ions' part from the harmonic modes at Γ. One soft mode can dominate that part in a cell.", "known_error": "These weren't checked against measurements, and defect levels in a quenched cell's gap can inflate them. In 99 chalcogenide cells the electronic constant was a median 6% above that of a method in VASP, and the static one 9%.", "electronic_dielectric_constant": 4.93, "static_dielectric_constant": 6.03, "mean_born_charges_e": {"Se": -0.74, "Si": 2.21}}, "run_times": ["r²SCAN+rVV10 relaxation, perturbation theory with a field and Allen–Feldman sums in our DFT code (100 atoms): 1,071 s on 16 vCPUs (AMD EPYC)."]}